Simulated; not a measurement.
{"formula": "Cu2FeSbO6", "space_group": "P1", "property": "magnetic ground state among collinear orders", "method": {"name": "r²SCAN+U (U = 3 eV on Cu and 2.5 eV on Fe)", "program": "dft", "known_error": "On oxides and halides with a U in our tests, it told rightly whether a magnet has a net moment or is an antiferromagnet in 158 of 184, missed measured ordered moments by 0.3 μB on average, and gave an order to 10 of 11 that really have none. Its competing phases and elements may have used one too. Put on one zero, their energies agreed within 0.13 meV per atom in nine of ten, but about one magnetic run in fifty ended in another state."}, "notes": ["The moments are spins alone, and a site's is that within a sphere whose radius is about 0.4 of its atom's shortest bond.", "A label such as Cu1 counts that element's sites, in the structure's order.", "The values with spin–orbit coupling rest on a further run, with no atom moved and the spins started along c. All the others leave it out.", "In our tests on ten oxides and oxychlorides of divalent Cu, the gap in r²SCAN with a U missed measured ones by 0.4 eV on average, and was from 1.0 too narrow to 0.4 too wide.", "Where Cu is beyond divalent, the gap and the moments can be false: r²SCAN with a U gave both to LaCuO₃, whose films are paramagnetic metals (Wang et al., arXiv:2504.07369, 2025).", "With a U, an order of the d orbitals can distort a crystal far more than it really does."], "caution": "Some of these results are doubtful; see the notes after them.", "values": {"magnetic_order": "antiferromagnetic", "kind_of_order_is_decided_in_this_method": true, "net_moment_μB_per_formula_unit": 0.0, "site_moments_μB": {"Cu1": [0.69, -0.69], "Cu2": [0.7, -0.7], "Fe": [3.96, -3.96], "O1": [0.07, -0.07], "O3": [0.13, -0.13], "O2": [0.03, -0.03], "O4": [0.05, -0.05]}, "with_spin_orbit": {"sizes_of_spin_moments_μB": {"Cu": 0.69, "Fe": 3.95}}, "without_it_on_the_same_k_points": {"sizes_of_spin_moments_μB": {"Cu": 0.7, "Fe": 3.96}}, "list_of_orders": [{"order": "the ground state's order (spins opposed in none of the Cu1–Fe pairs at 2.86 Å, all of the Cu2–Fe pairs at 2.97 Å, all at 3.03 Å, all at 3.13 Å and none of the Cu1–Cu2 pairs at 3.84 Å)", "energy_meV_per_magnetic_atom": -11.8}, {"order": "spins opposed in all of the Cu1–Fe pairs at 2.86 Å, all of the Cu2–Fe pairs at 2.97 Å, none at 3.03 Å, all at 3.13 Å and all of the Cu1–Cu2 pairs at 3.84 Å", "energy_meV_per_magnetic_atom": -11.0}, {"order": "spins opposed in none of the Cu1–Fe pairs at 2.86 Å, none of the Cu2–Fe pairs at 2.97 Å, all at 3.03 Å, none at 3.13 Å and none of the Cu1–Cu2 pairs at 3.84 Å", "energy_meV_per_magnetic_atom": -9.9}, {"order": "Cu opposed to Fe (spins opposed in all of the Cu1–Fe pairs at 2.86 Å, all of the Cu2–Fe pairs at 2.97 Å, all at 3.03 Å, all at 3.13 Å and none of the Cu1–Cu2 pairs at 3.84 Å)", "energy_meV_per_magnetic_atom": -8.2}, {"order": "parallel spins", "energy_meV_per_magnetic_atom": 0}]}, "structure": {"cell": {"a": 5.099, "b": 5.175, "c": 5.405, "alpha": 64.25, "beta": 62.3, "gamma": 60.76}, "sites": [["Cu", "1a", 0, 0, 0], ["Cu", "1a", 0.492, 0.4913, 0.5184], ["Fe", "1a", 0.2102, 0.2057, 0.3814], ["Sb", "1a", 0.6994, 0.6981, 0.9014], ["O", "1a", 0.0824, 0.8079, 0.6915], ["O", "1a", 0.3255, 0.5752, 0.2107], ["O", "1a", 0.4021, 0.0654, 0.7125], ["O", "1a", 0.6008, 0.9377, 0.1664], ["O", "1a", 0.7953, 0.4406, 0.6704], ["O", "1a", 0.9174, 0.3169, 0.1789]], "relaxed_in": "r²SCAN+U (U = 3 eV on Cu and 2.5 eV on Fe)", "starting_structure": "a calculated one from the Alexandria database"}, "ground_state": {"method": "r²SCAN+U", "program": "dft", "energy_above_hull_meV_per_atom": 73}, "notes_on_the_results": {"notes": ["By their coarse meshes of k-points, the list's energies can be several meV off.", "The crystal's relaxation began in space group R3 with 10 atoms in the primitive cell, and didn't keep that symmetry.", "Spins are parallel out to 2.85 Å, and opposed in all of the Cu2–Fe pairs at 2.97 Å and in all at 3.05 Å.", "This is the lowest state found from 21 collinear starts. The list's distances and energies, per Cu or Fe atom, are from rougher runs with fewer k-points, on the structure relaxed from parallel spins. With the two compared states relaxed and with the full k-points, this state lies 13.1 meV per Cu or Fe atom below parallel spins. The list leaves out further states, from −9.6 up.", "The electrons with a U may settle in several states, and this is the lowest that a search found in this cell. The orbitals with a U have less symmetry than the starting structure, and the atoms were free to follow. A run that starts from free atoms' orbitals, with high parallel spins, ends instead in a metal. That lies 32 meV per atom above the lowest state that a search of the orbitals finds, with both on a starting guess that a learned potential had relaxed and DFT hadn't."]}}